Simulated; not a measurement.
{"formula": "TlCdAsTe3", "space_group": "P2_1/m", "property": "electric field gradients and quadrupole couplings", "method": {"name": "r²SCAN+rVV10", "program": "dft", "known_error": "In our tests on 74 crystals, 83 quadrupole couplings of various elements lay typically 10% from the measured ones, and within 25% four times in five, though small ones can be far off."}, "notes": ["The gradients are for atoms at rest. Vzz is the tensor's principal value of largest size. A coupling is the size of eQVzz/h, for the isotope's tabulated quadrupole moment Q (Stone, IAEA, INDC(NDS)-0833, 2021). A site's number counts its element's sites in the structure's order.", "Spin–orbit coupling is left out, which can move the gradients at and beside Tl and Te. In our tests it moved some heavy elements' by next to nothing, and Bi's in Bi₂Se₃ by over half.", "We haven't compared a gradient at Tl with measurement, so the known error doesn't cover it.", "The remaining notes are on the crystal's structure and ground state.", "Without spin–orbit coupling, a narrow gap in r²SCAN+rVV10 of a compound of Sb, Te, Hg or Tl can be too wide as well as too narrow.", "With spin–orbit coupling a gap in r²SCAN+rVV10 is usually too narrow, so it needn't be nearer the real one than the gap without."], "caution": "Some of these results are doubtful; see the notes after them.", "structure": {"cell": {"a": 8.681, "b": 4.353, "c": 10.292, "beta": 105.37}, "sites": [["Tl", "2e", 0.2129, 0.25, 0.256], ["Cd", "2e", 0.0873, 0.25, 0.6138], ["As", "2e", 0.6749, 0.25, 0.1127], ["Te", "2e", 0.1067, 0.25, 0.8912], ["Te", "2e", 0.547, 0.25, 0.85], ["Te", "2e", 0.7466, 0.25, 0.4649]], "relaxed_in": "r²SCAN+rVV10", "starting_structure": "a calculated one from the Alexandria database"}, "values": {"sites": {"Tl": {"Vzz_1e21_V_per_m2": 5.9, "asymmetry": 0.21}, "Cd": {"Vzz_1e21_V_per_m2": -2.87, "asymmetry": 0.62}, "As": {"Vzz_1e21_V_per_m2": -6.27, "asymmetry": 0.62, "Vzz_axis": "towards a neighbouring Te", "isotope": "75As", "quadrupole_coupling_size_MHz": 47.2, "highest_NQR_line_MHz": 25.1}, "Te1": {"Vzz_1e21_V_per_m2": 16.9, "asymmetry": 0.82}, "Te2": {"Vzz_1e21_V_per_m2": 30.5, "asymmetry": 0.11}, "Te3": {"Vzz_1e21_V_per_m2": 8.8, "asymmetry": 0.54}}}, "ground_state": {"method": "r²SCAN+rVV10", "program": "dft", "energy_above_hull_meV_per_atom": 28, "magnetic_order": "none"}, "notes_on_the_results": {"notes": ["By Löwdin's projections, As's p orbital along the axis of Vzz holds 1.02 electrons, and the two across it 0.99 each on average. These counts move charge from anions to cations, so they compare only between sites with like neighbours, and to about 0.03 electron. In our tests an imbalance of under 0.2 electron followed the gradient poorly.", "Where the asymmetry is near 1, Vzz's sign and axis say little."]}, "run_times": {"this_property": ["r²SCAN+rVV10 single point with electric field gradients (12 atoms, 120 k-points): 12 s on 16 vCPUs (Intel Xeon).", "r²SCAN+rVV10 single point (12 atoms, 120 k-points): 22 s on 16 vCPUs (Intel Xeon).", "Together these used 9.1 vCPU-minutes."]}}